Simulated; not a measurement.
{"formula": "LaCoPdGe2", "space_group": "I-4m2", "property": "plasma frequency and Fermi velocity", "method": {"name": "r²SCAN", "program": "The DFT code and BoltzTraP2 26.3.1", "known_error": "In our tests on 28 metals, its plasma frequencies missed the measured ones by 13% in the median and were mostly too high, most of all in the magnets Fe and FeSn, at 1.7 and 2.6 times the measured."}, "notes": ["BoltzTraP2 interpolated the bands from 492 irreducible k-points. The sums over the Fermi surface are at 300 K, without spin–orbit coupling, averaged over magnetic domains. The plasma frequency is Drude's, unscreened. All electrons are taken to have one mean free path λ, which isn't calculated. Correlations that make electrons heavier are left out.", "These are the figures of the magnetic order that is given, and can change much with that order.", "The remaining notes are on the crystal's structure and ground state.", "r²SCAN can give a metal moments that are too large, or that the real one lacks, and can choose the wrong order."], "values": {"plasma_frequency_eV": 3.15, "rms_fermi_velocity_1e5_m_per_s": 4.31, "resistivity_times_mean_free_path_1e-16_ohm_m2": 22.3, "lowest_plasma_frequency_eV": 2.66, "highest_plasma_frequency_eV": 3.94, "resistivity_times_mean_free_path_along_best_axis_1e-16_ohm_m2": 14.7, "resistivity_times_mean_free_path_along_worst_axis_1e-16_ohm_m2": 30.0}, "structure": {"cell": {"a": 4.263, "c": 10.25}, "sites": [["La", "2a", 0, 0, 0], ["Co", "2c", 0, 0.5, 0.25], ["Pd", "2d", 0, 0.5, 0.75], ["Ge", "4e", 0, 0, 0.3722]], "relaxed_in": "r²SCAN", "starting_structure": "a calculated one from the Alexandria database"}, "ground_state": {"method": "r²SCAN", "program": "dft", "energy_above_hull_meV_per_atom": 0, "magnetic_order": "antiferromagnetic"}, "notes_on_the_results": {"notes": ["The plasma frequency is 2.66 eV in the ab plane and 3.94 along c, with a root mean square of 3.15. On their own k-mesh, these sums have 0.38 states per eV and atom at the Fermi level.", "The resistivity times λ is 30.0 × 10⁻¹⁶ Ω m² in the ab plane and 14.7 along c, with a harmonic mean of 22.3."]}, "run_times": {"this_property": ["r²SCAN single point with band energies, 5 runs (10 atoms, 512 k-points, spin-polarised): from 36 s (bands at 80 k-points) to 77 s (bands at 492 k-points) on 16 vCPUs (AMD EPYC), summing to 4.9 min.", "BoltzTraP2, band interpolation and Boltzmann transport, 3 runs (10 atoms, 10 bands): from 4 s (80 irreducible k-points) to 5 s (492 irreducible k-points) on 4 vCPUs (AMD EPYC), summing to 14 s.", "Together these used 79 vCPU-minutes."]}}